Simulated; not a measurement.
{"formula": "NbSe2", "space_group": "P-6m2", "property": "electric field gradients and quadrupole couplings", "method": {"name": "r²SCAN+rVV10", "program": "dft", "known_error": "In our tests on 74 crystals, none a known magnet or with a U, 83 quadrupole couplings lay typically 10% from the measured ones, but small ones can be far off, and in four salts with nearly degenerate d orbitals Fe's Mössbauer splittings were mostly 1.6 to 3 times too large."}, "notes": ["The gradients are for atoms at rest. Vzz is the tensor's principal value of largest size. A coupling is the size of eQVzz/h, for the isotope's tabulated quadrupole moment Q (Stone, IAEA, INDC(NDS)-0833, 2021). A site's number counts its element's sites in the structure's order.", "The gradients are those of the magnetic state, whose order, uneven filling of the orbitals or slight distortion can give a site a gradient or an asymmetry that the structure's symmetry forbids. Where it makes a site's atoms differ, the largest is given. An NQR line leaves out the hyperfine field of that order, which would split it.", "The remaining notes are on the crystal's structure and ground state.", "r²SCAN+rVV10 can give a metal moments that are too large, or that the real one lacks, and can choose the wrong order."], "caution": "Some of these results are doubtful; see the notes after them.", "structure": {"cell": {"a": 3.479, "c": 25.652}, "sites": [["Nb", "1a", 0, 0, 0], ["Nb", "1d", "1/3", "2/3", 0.5], ["Nb", "2i", "2/3", "1/3", 0.2521], ["Se", "2g", 0, 0, 0.1877], ["Se", "2g", 0, 0, 0.4351], ["Se", "2h", "1/3", "2/3", 0.3164], ["Se", "2i", "2/3", "1/3", 0.065]], "relaxed_in": "r²SCAN+rVV10", "starting_structure": "a calculated one from the Open Quantum Materials Database"}, "values": {"sites": {"Nb1": {"Vzz_1e21_V_per_m2": -7.66, "asymmetry": 0.0, "Vzz_axis": "along c", "isotope": "93Nb", "quadrupole_coupling_size_MHz": 59.3, "highest_NQR_line_MHz": 9.88}, "Nb2": {"Vzz_1e21_V_per_m2": -7.25, "asymmetry": 0.0, "Vzz_axis": "along c", "isotope": "93Nb", "quadrupole_coupling_size_MHz": 56.1, "highest_NQR_line_MHz": 9.35}, "Nb3": {"Vzz_1e21_V_per_m2": -7.52, "asymmetry": 0.01, "Vzz_axis": "along c", "isotope": "93Nb", "quadrupole_coupling_size_MHz": 58.2, "highest_NQR_line_MHz": 9.7}, "Se1": {"Vzz_1e21_V_per_m2": -4.17, "asymmetry": 0.01}, "Se2": {"Vzz_1e21_V_per_m2": -5.27, "asymmetry": 0.0}, "Se3": {"Vzz_1e21_V_per_m2": -3.94, "asymmetry": 0.01}, "Se4": {"Vzz_1e21_V_per_m2": -6.19, "asymmetry": 0.0}}}, "ground_state": {"method": "r²SCAN+rVV10", "program": "dft", "energy_above_hull_meV_per_atom": 25, "magnetic_order": "ferromagnetic", "kind_of_order_is_decided_in_this_method": false}, "notes_on_the_results": {"notes": ["By Löwdin's projections, Nb1's d orbitals hold 4.06 electrons, and dxy + dx²−y² − (dxz + dyz)/2 − dz² is −0.02, with z along the axis of Vzz; Nb2's d orbitals hold 4.08 electrons, and dxy + dx²−y² − (dxz + dyz)/2 − dz² is −0.03, with z along the axis of Vzz; Nb3's d orbitals hold 4.09 electrons, and dxy + dx²−y² − (dxz + dyz)/2 − dz² is −0.13, with z along the axis of Vzz. These counts move charge from anions to cations, so they compare only between sites with like neighbours, and to about 0.03 electron. A positive imbalance makes Vzz more positive, but uneven p orbitals, which aren't counted, often outweigh it.", "At Se1, Se2, Se3 and Se4, a coarser mesh of k-points may change the gradient by up to a quarter, or by 0.04 × 10²¹ V/m² where it is small.", "The remaining notes are on the crystal's structure and ground state.", "The crystal's relaxation began in space group Amm2 with 12 atoms in the primitive cell, and ended within 0.03 Å of the higher symmetry of space group P-6m2.", "The crystal lies 25 meV per atom above another structure of this formula, a measured one (COD 1539310) in space group P6_3/mmc.", "The magnetic order is undecided, since the lowest states are too close to rank with confidence."]}, "run_times": {"this_property": ["r²SCAN+rVV10 single point with electric field gradients, 4 runs (12 atoms, spin-polarised): from 99 s to 3.5 min (both of those: 392 k-points) on 16 vCPUs (AMD EPYC), summing to 10 min.", "r²SCAN+rVV10 single point, 2 runs (12 atoms, 392 k-points, spin-polarised): 63 s to 4.0 min each on 16 vCPUs (AMD EPYC).", "Together these used 4.1 vCPU-hours."]}}